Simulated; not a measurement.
{"formula": "Cd(OH)Cl", "space_group": "P6_3mc", "property": "second-order optical susceptibility", "method": {"name": "r²SCAN perturbation theory to third order, for the electrons at low frequency with the ions held, on the structure from r²SCAN+rVV10", "program": "The DFT code, with our own scripts for the figures over directions", "known_error": "In our tests on 17 crystals with gaps over 1.5 eV in r²SCAN, a main entry was typically 15% from the one measured with infrared light and at worst 3 times it, in NaNO₂, and small entries were far rougher."}, "notes": ["The response has local fields but no excitons, and keeps r²SCAN's own gap, which is about 3.2 eV on its k-mesh, though a mesh can miss the band edges.", "d is half of χ⁽²⁾, in Voigt's notation with x along a and z along c. Symmetry, and Kleinman's at low frequency, gives the entries that aren't listed, and all change sign in the inverted crystal.", "A powder's d is Kurtz and Perry's root mean square over orientations, which ignores phase matching. The largest d is a size, without its sign.", "The groups that contain hydrogen are held in one orientation here. In a real crystal such groups often turn or are disordered, which can average their share of the effect away.", "The remaining notes are on the crystal's structure and ground state.", "The gap in r²SCAN+rVV10 is typically 20 to 30% too narrow, by our tests."], "values": {"powder_d_pm_per_V": 1.52, "largest_d_with_pump_and_harmonic_polarised_alike_pm_per_V": 3.66, "light_polarised_for_that_d": "along c", "d_pm_per_V": {"d33": 3.66, "d31": -0.8}, "refractive_indices_for_light_polarised": {"across c": 1.864, "along c": 1.802}, "miller_ratio_pm_per_V": 0.111}, "structure": {"cell": {"a": 3.674, "c": 10.079}, "sites": [["Cd", "2b", "1/3", "2/3", 0], ["O", "2a", 0, 0, 0.0773], ["H", "2a", 0, 0, 0.1735], ["Cl", "2b", "1/3", "2/3", 0.3311]], "relaxed_in": "r²SCAN+rVV10", "starting_structure": "a measured one from the Crystallography Open Database"}, "ground_state": {"method": "r²SCAN+rVV10", "program": "dft", "energy_above_hull_meV_per_atom": 0, "magnetic_order": "none"}, "notes_on_the_results": {"notes": ["Miller's ratio is the powder's d over the cube of the mean linear susceptibility. The run bounds its own numerical error at 0.01 pm/V in an entry of d."]}, "run_times": {"this_property": ["r²SCAN DFPT Raman tensors and χ⁽²⁾ with their ground state (8 atoms, 50 k-points, 192-point k-mesh for the density and further k-points of its own for the field's response): 41 s on 16 vCPUs (AMD EPYC)."]}}